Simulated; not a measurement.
{"property": "core-level binding energies and their shifts (XPS)", "surface": "Si(111), with one F on each top Si atom", "species": "pyridine (pyridine), adsorbed whole. Its N is bonded to 1 Si of the surface.", "structure_from": "r²SCAN+rVV10 in our DFT code relaxed it, after a search with a learned potential. It's the lowest structure found in which the adsorbate stays whole, and its reactions, which may lead lower, weren't searched for. In that functional it lies at -0.43 eV from the clean slab and the free adsorbate.", "series": ["Core levels after adsorption of pyridine on Si(111), changing how the surface is ended"], "slab": "The slab was cut from the bulk crystal, with 3 bilayers and an H-capped back. The lowest bilayer and its H are held. Here its cell has 54 Si, 14 H, 9 F, 5 C and N in all, on 1.15 nm², which makes 0.87 of the added species per nm². The full, ordered layer is an idealised ending.", "definition": "A binding energy is the energy that takes one electron out of that atom's core shell, with the other electrons relaxed and the nuclei held, as in the main line of an X-ray photoelectron spectrum (XPS). It counts from the clean face's vacuum level, with the substrate's own lines held where they are on the clean face, as spectra are aligned in practice. A measured spectrum counts from the sample's Fermi level, and so lies several eV lower, so it's the distances between the lines here, the substrate's included, that compare with one. A shift is this line less the other, so that a positive one is a higher binding energy. Its initial-state part is the change in the depth of the shell's Kohn–Sham level without a hole, and its final-state part is the rest, which is negative where the hole is better screened. Satellites, multiplets and vibrations are left out.", "method": "Plane-wave PAW DFT in VASP 6.6.1, in r²SCAN, HSE06 and PBEsol, all on that one structure, with a cutoff of 450 eV, real-space projectors, Gaussian smearing of 0.05 eV, a shifted 2×2 mesh, and the Coulomb kernel cut off across the vacuum. The PAW files are Si_GW, H, F, C and N_GW. Each energy is the difference of two self-consistent total energies, with and without the hole (ΔSCF). The hole is spherical and has no spin, and the rest of the core is frozen. The runs have no spin. The electron leaves the slab. Our own classical correction turns the thin slab, with a hole in every cell, into a thick solid with one hole. It treats the hole as a charge in a layered dielectric (after Komsa and Pasquarello, Phys. Rev. Lett. 110, 095505, 2013), whose permittivity is the slab's own answer to a field in r²SCAN. With a hole the bands' fillings are held, with few or no empty bands, so VASP's warnings of too few bands and of their order are expected. The energy is minimised until a step gains under 3 meV, or for at most 16 steps (twice, if those still gain over 30), in PBEsol from the ground state's orbitals, and then in each other functional from the last one's. That aims at the state which grows out of the ground state, though where the hole pulls an empty level down, electrons can drift into it. HSE06 took one point of that mesh, plus r²SCAN's change from there to the whole mesh. Charges are Bader's, from critic2, and count the hole's own. They're only a rough guide to a shift, since a hole makes its atom's basin swell, and the border between two atoms of one element moves easily. So a species' gain of Bader electrons overstates what the hole draws from the slab, most of all where its atom is bonded to the surface. A bond here is a distance within about 0.4 Å of the sum of two covalent radii.", "scale": "The calculation gives only differences, so each functional is made to match one measured line of each element, which no shift depends on: N 1s at 405.52 eV in NH3 gas (as given by Jana and Herbert, 2023); C 1s at 290.84 eV in CH4 gas (as given by Wang and Chong, 2025); Si 2p3/2 at 107.1 eV in SiH4 gas (our estimate from the 107.3 eV that Ozaki et al., 2016 give for Si 2p, which we take for the doublet's centre).", "known_errors": "Our lab check was on bare and ended faces of Si, Ge, diamond and SiC, small organic molecules on Si and Ge, and bare III–V faces. r²SCAN missed 31 measured shifts between two lines of one element in one sample by 0.12 eV on average, or 25% of their mean size (HSE06 by 0.12 eV and PBEsol by 0.14 eV), and by 0.6 at most, and had the right sign in 24 of the 25 of 0.2 eV or more. It missed 6 distances between lines of unlike elements by 0.17 eV on average, or 0.06% (HSE06 by 0.16 eV and PBEsol by 0.24 eV), and by 0.3 at most. In a change of those from one species or surface to another it missed by 0.23 eV, or 25% of the changes' mean size. That met our own marks. On the molecules by which we chose the PAW files, r²SCAN's shifts differed on average from those of all-electron PySCF, whose whole core relaxes, by 0.04 eV for N (1%; 8 molecules; 0.02 eV in the final-state part alone), 0.05 eV for C (1%; 10 molecules; 0.03 eV in the final-state part alone) and 0.18 eV for Si (7%; 6 molecules; 0.11 eV in the final-state part alone). In tests on a few insulators and semiconductors, a line moved by 0.03 eV on average and 0.16 at most with the holes twice as far apart, at the same coverage (21 holes, in PBEsol); by 0.03 eV on average and 0.10 at most with a thicker slab (9 holes, in PBEsol); by 0.01 eV on average and 0.08 at most with a finer k-mesh (15 holes, in PBEsol); by 0.03 eV on average and 0.13 at most with a cutoff of 600 eV and exact projectors (9 holes, in r²SCAN). No shift of a surface species from a free molecule was checked against measurements, and such a one also has the error of the face's vacuum level. The lines are for this coverage, and include the field of the species in the other cells. In three PBEsol tests outside metals, a quarter of the coverage moved a line by 0.14 to 0.37 eV, or 14 to 27% of the species' change to the vacuum level. A line also depends on its structure: bonds 0.02 Å shorter moved one molecule's Hf 4f by 0.22 eV.", "substrate": {"about": "Its own lines are of a hole on one atom near the clean slab's middle, which is only 5 Å under its outermost atoms, moved by their initial-state shifts to the mean of that element's atoms there.", "binding_energy_eV": {"Si 2p3/2": {"r²SCAN": 105.99, "HSE06": 106.18, "PBEsol": 106.06}}, "electronic_permittivity_in_the_slab's_middle_in_r²SCAN": 10.8, "change_of_the_vacuum_level_from_the_clean_face's_in_r²SCAN_eV": -1.96}, "lines": [{"line": "N 1s", "atom": "N1", "which_is": "N in pyridine, bonded to 2 C, and to Si of the surface", "atoms_like_it_with_itself": 1, "bond_lengths_ang": {"C": [1.34, 1.34], "surface Si": [1.95]}, "height_over_the_clean_face's_outermost_heavy_atom_ang": 0.5, "binding_energy_eV": {"r²SCAN": 407.0, "HSE06": 407.12, "PBEsol": 406.99}, "shifts": [{"from": "free pyridine's N bonded to 2 C", "eV": {"r²SCAN": 2.42, "HSE06": 2.51, "PBEsol": 2.3}, "initial-state_part_in_r²SCAN_eV": 4.35, "final-state_part_in_r²SCAN_eV": -1.93}], "in_r²SCAN": {"bader_charge_without_and_with_the_hole_e": [-1.51, -1.31], "species'_gain_of_bader_electrons_with_the_hole": 0.19, "correction_for_the_hole's_images_already_included_eV": 2.98}}, {"line": "C 1s", "atom": "C2", "which_is": "C in pyridine, bonded to H, N and C", "atoms_like_it_with_itself": 2, "bond_lengths_ang": {"H": [1.08], "N": [1.34], "C": [1.38]}, "height_over_the_clean_face's_outermost_heavy_atom_ang": 1.1, "doubt": "Its energy was slow to settle, probably as electrons drifted into a level that the hole pulls down. So every functional's value may include some or all of that transfer, and a measured line may be split, or lie higher. ", "binding_energy_eV": {"r²SCAN": 292.45, "HSE06": 292.64, "PBEsol": 292.4}, "shifts": [{"from": "free pyridine's C bonded to H, N and C", "eV": {"r²SCAN": 1.11, "HSE06": 1.25, "PBEsol": 1.0}, "initial-state_part_in_r²SCAN_eV": 3.03, "final-state_part_in_r²SCAN_eV": -1.92}], "in_r²SCAN": {"bader_charge_without_and_with_the_hole_e": [0.4, -0.7], "species'_gain_of_bader_electrons_with_the_hole": 0.32, "correction_for_the_hole's_images_already_included_eV": 2.94}}, {"line": "C 1s", "atom": "C3", "which_is": "C in pyridine, bonded to H and 2 C", "atoms_like_it_with_itself": 3, "bond_lengths_ang": {"H": [1.08], "C": [1.38, 1.39]}, "height_over_the_clean_face's_outermost_heavy_atom_ang": 2.3, "doubt": "Its energy was slow to settle, probably as electrons drifted into a level that the hole pulls down. So every functional's value may include some or all of that transfer, and a measured line may be split, or lie higher. ", "binding_energy_eV": {"r²SCAN": 291.9, "HSE06": 292.02, "PBEsol": 291.88}, "shifts": [{"from": "free pyridine's C bonded to H and 2 C (the one at 290.70 eV in r²SCAN, 1.39 and 1.39 Å from its heavy neighbours)", "eV": {"r²SCAN": 1.2, "HSE06": 1.28, "PBEsol": 1.07}, "initial-state_part_in_r²SCAN_eV": 2.68, "final-state_part_in_r²SCAN_eV": -1.48}], "in_r²SCAN": {"bader_charge_without_and_with_the_hole_e": [-0.01, -1.23], "species'_gain_of_bader_electrons_with_the_hole": 0.22, "range_of_the_like_atoms'_initial-state_shifts_from_this_one_eV": [0.0, 0.28], "correction_for_the_hole's_images_already_included_eV": 3.11}}, {"line": "Si 2p3/2", "atom": "Si4", "which_is": "surface Si bonded to F and 3 Si, and to N of the species", "atoms_like_it_with_itself": 1, "bond_lengths_ang": {"F": [1.69], "Si": [2.37, 2.37, 2.51], "species N": [1.95]}, "height_over_the_clean_face's_outermost_heavy_atom_ang": -1.3, "binding_energy_eV": {"r²SCAN": 107.33, "HSE06": 107.53, "PBEsol": 107.25}, "shifts": [{"from": "the substrate's own line", "eV": {"r²SCAN": 1.34, "HSE06": 1.35, "PBEsol": 1.19}, "initial-state_part_in_r²SCAN_eV": 1.01, "final-state_part_in_r²SCAN_eV": 0.33}], "in_r²SCAN": {"bader_charge_without_and_with_the_hole_e": [1.36, 0.22], "correction_for_the_hole's_images_already_included_eV": 2.5}}], "agreement_of_the_functionals": {"shifts_whose_sign_they_agree_on": 4, "shifts_whose_sign_they_disagree_on": 0, "their_mean_span": "0.21 eV, or 14% of the shifts' mean size"}, "clean_face's_top_atoms'_binding_energies_in_r²SCAN_eV": ["Si bonded to F and 3 Si, 1.6 Å deep: 106.94", "Si bonded to 4 Si, 2.4 Å deep: 105.70"], "structure": {"about": "In Å, with z along the outward normal. The atoms with lines are numbered, and the rest of the species and the slab's nearest atoms follow.", "cell_ang": [[11.531, 0.0, 0.0], [-5.766, 9.986, 0.0], [0.0, 0.0, 25.0]], "atoms": ["N1 0.00 0.00 0.00", "C2 -0.78 -0.90 0.63", "C3 -0.13 1.44 1.89", "Si4 0.81 -0.46 -1.71", "C -0.95 0.53 2.53", "C 0.33 1.14 0.62", "C -1.27 -0.66 1.90", "H -1.34 0.75 3.52", "H 0.15 2.38 2.34", "H 0.98 1.82 0.09", "H -0.99 -1.82 0.11", "H -1.91 -1.40 2.36", "F 1.98 -1.13 -0.69", "F -1.40 -3.77 -0.49", "F 2.56 3.10 -0.49", "Si 0.57 -2.56 -2.78", "Si 2.51 0.80 -2.78", "Si -1.17 0.69 -2.74", "F -1.38 3.05 -0.49", "F -3.31 -0.32 -0.49", "Si -1.36 -3.70 -2.11", "Si 2.53 3.04 -2.11", "Si -1.33 2.95 -2.11", "Si -3.21 -0.31 -2.11"]}, "run_times": ["the ground state of a slab in VASP, in PBEsol and then r²SCAN, with its answer to a field (83 atoms): 623 s on 16 vCPUs (AMD EPYC).", "the ground state of a slab in VASP, in PBEsol and then r²SCAN and then HSE06 (83 atoms): 723 s on 16 vCPUs (AMD EPYC).", "a core hole of a slab in VASP, in PBEsol and then r²SCAN, 4 runs (83 atoms): 276 to 344 s each on 16 vCPUs (Intel Xeon).", "a core hole of a slab in VASP, in PBEsol and then r²SCAN and then HSE06, 4 runs (83 atoms): 391 to 451 s each on 16 vCPUs (AMD EPYC, Intel Xeon)."]}